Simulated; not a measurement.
{"material": "amorphous SiO₂/largely crystalline HfO₂ with an oxide layer of 75% Ta and 25% Y", "family": "dipole layers between amorphous silica and largely crystalline hafnia", "design": {"dopant": "Ta", "codopant": "Y", "share": 25}, "added_cations_1e14_per_cm2": {"Ta": 5.44, "Y": 1.81}, "method": "Learned potentials made this structure. NEP89 quenched the two films, and PET-MAD relaxed them, and then, with every mass set to 25 u, melted the middle of the stack at 5000 K, held it at 3200 K for 4.5 ps, cooled it to 1400 K in 9 ps and then to 100 K, and relaxed it. r²SCAN at 500 eV (PAW, Γ point, dipole correction) then relaxed it for up to 12 steps, towards 0.12 eV/Å. Atoms tagged 0 stayed where the potentials put them, and those tagged 2 moved as one body. The undoped stacks' and crystalline oxides' values were calculated beforehand in the DFT code, with the same PAW files. A threshold shift is the vacuum step of a blank, which is the same stack with a layer of HfO₂, less this stack's.", "check_against_measurements": "This method missed its check: for six elements, differences between mean shifts were 0.32 V off, where 0.25 was allowed and predicting no change gives 0.44. That supports a large change's direction, and not its size. The other quantities are unchecked. Measured with Y alone, in other stacks: −0.14 V for 0.1 nm of its oxide, and −0.22 V for 0.7 nm (Zheng et al., IEEE Transactions on Electron Devices, 2022).", "limits": "There is no silicon channel, gate metal or fixed charge, and the layer was put at the interface by hand. The potentials have no explicit long-range electrostatics. PET-MAD's energies favour large dipoles more than r²SCAN's do, so it probably exaggerates differences between layers. The slab's free faces can set its gap. The melt's height is fixed by an assumed volume for each oxide, which the added thickness mostly repeats.", "note": "This is one small glass. Its step scatters from glass to glass by 0.6 to 1.2 V, depending on the layer, so only the mean of many is a prediction. A state's shares are as the DFT code divides it among the atoms, and another division would give other shares.", "zero_of_the_shifts": "The blank only adds HfO₂ to HfO₂, which should shift nothing, yet its vacuum step lies 0.26 ± 0.05 V from that of the stack with no layer, for an unknown cause. So the zero of these shifts is unsure by about that much, and those from the blank were mostly more negative than the measured ones. This layer's mean shift is negative from the blank and positive from the stack with no layer, so the calculation doesn't show which way it moves a threshold.", "threshold_shift_of_all_cells_V": {"mean": -0.207, "standard_error": 0.069, "cells": 126, "mean_from_the_stack_with_no_layer": 0.056}, "r2SCAN": {"vacuum_step_hafnia_less_silica_eV": -1.94, "slab_gap_eV": 3.939, "highest_filled_state_shares": {"Si": 0.01, "O": 0.96, "Hf": 0.01, "Y": 0.0, "Ta": 0.01}, "lowest_empty_state_shares": {"Si": 0.0, "O": 0.35, "Hf": 0.15, "Y": 0.01, "Ta": 0.48}, "threshold_shift_V": 0.544, "largest_force_left_eV_per_angstrom": 0.104, "dopants": {"Ta": {"effective_coordination_number": 5.11, "oxygen_bond_angstrom": 1.951, "share_of_its_oxygens_on_Si": 0.19, "share_of_its_oxygens_on_Hf": 0.54}, "Y": {"effective_coordination_number": 4.89, "oxygen_bond_angstrom": 2.285, "share_of_its_oxygens_on_Si": 0.25, "share_of_its_oxygens_on_Hf": 0.42}}, "Si_O_Si_bridges": 45, "oxygens_on_one_Si": 6, "O_O_bonds": 0}, "structure_from_the_learned_potentials": {"cell_angstrom": [10.5, 10.5, 30.0], "elements": "Si O O Si O O O O O O O O O O Si O O O O Si O Si O Si O O O Si O O Si O Si Si O O O O O Si O O Si Si Si Si Si O O O O O O Si Si O O O Si Si Si Si O O O O O O Si Si O O O O Hf O O Hf Hf O O Hf O O O O O Hf Hf O O Hf Hf O O Hf O O O O O Hf O O O Hf Hf Hf O O Hf O O O Hf O O O O O O O O Hf O Hf Hf Hf Hf O O O O O O O O Hf Hf Hf Hf O O O O O O O Y O Ta O O O O Ta O O Ta O O Ta Y O O O Ta O O Ta", "tags": "10011111001101001000000010101101100110010001010000011001001111001111100122122122222111111222112121112121222112121222112211221121211122121222111111111111111111111111111111", "positions_angstrom": [[5.258, 4.999, 10.003], [6.033, 1.217, 6.49], [3.886, 8.082, 8.806], [3.011, 4.83, 11.938], [1.142, 1.677, 12.03], [10.302, 7.248, 11.536], [10.176, 0.699, 9.863], [6.1, 3.643, 10.135], [4.447, 2.524, 8.216], [1.002, 2.716, 5.453], [3.192, 3.296, 12.471], [7.228, 1.437, 10.456], [8.086, 0.843, 8.175], [1.698, 7.935, 10.039], [3.244, 1.565, 8.746], [6.092, 9.52, 8.022], [1.464, 5.2, 12.036], [9.304, 9.105, 8.224], [6.905, 5.936, 6.218], [1.547, 9.244, 6.056], [5.449, 5.414, 8.468], [9.769, 4.477, 8.685], [0.288, 3.91, 7.585], [2.596, 6.413, 6.18], [6.496, 0.064, 12.499], [10.462, 9.365, 5.777], [8.152, 9.666, 10.436], [6.982, 0.121, 7.192], [6.422, 6.999, 13.495], [3.686, 4.908, 10.452], [2.14, 1.703, 6.068], [9.33, 5.17, 12.529], [5.6, 5.856, 12.764], [4.805, 9.402, 8.993], [7.857, 9.764, 6.124], [8.719, 3.398, 9.384], [4.491, 9.263, 13.324], [8.753, 5.523, 7.995], [1.642, 5.239, 5.582], [2.723, 1.932, 11.716], [5.622, 3.816, 6.317], [9.032, 7.354, 6.161], [8.516, 5.862, 6.431], [7.732, 0.322, 11.515], [4.952, 2.414, 6.666], [0.044, 0.61, 11.474], [9.152, 8.893, 6.589], [4.192, 6.049, 6.16], [2.104, 0.169, 5.516], [2.278, 7.878, 5.474], [9.487, 4.816, 5.57], [2.726, 2.14, 10.122], [2.034, 7.782, 12.797], [5.515, 5.344, 6.833], [2.284, 7.912, 8.557], [5.12, 9.496, 10.59], [2.138, 6.531, 7.734], [2.01, 1.713, 7.704], [8.948, 10.357, 9.177], [1.129, 8.172, 11.554], [10.466, 5.648, 11.515], [7.543, 3.007, 10.428], [3.814, 0.082, 8.584], [1.738, 9.137, 7.66], [10.486, 5.125, 9.972], [0.733, 9.707, 11.723], [5.897, 5.955, 11.169], [3.852, 0.831, 11.988], [4.96, 10.139, 12.083], [0.465, 4.179, 5.995], [3.65, 2.209, 5.718], [2.654, 9.352, 15.482], [7.336, 10.115, 24.481], [2.088, 3.104, 24.498], [7.234, 8.347, 20.454], [2.088, 10.108, 24.486], [4.531, 6.601, 24.547], [2.222, 8.404, 20.306], [5.96, 3.104, 23.007], [9.775, 3.108, 24.544], [7.335, 3.111, 24.474], [0.715, 10.109, 23.014], [9.777, 6.611, 24.538], [7.575, 8.578, 15.785], [8.185, 5.504, 15.135], [6.556, 3.077, 20.698], [3.547, 6.43, 20.038], [5.098, 2.995, 18.953], [7.345, 5.046, 20.394], [2.087, 6.611, 24.497], [4.531, 3.098, 24.542], [0.717, 3.11, 23.023], [10.259, 6.483, 19.21], [9.223, 1.764, 19.64], [10.1, 4.858, 22.729], [4.842, 10.084, 18.942], [2.124, 8.356, 22.535], [3.858, 1.359, 18.862], [5.988, 8.227, 18.882], [0.972, 10.141, 20.862], [7.372, 8.358, 22.53], [10.221, 10.352, 18.963], [10.098, 8.36, 22.723], [6.209, 6.641, 21.017], [2.127, 4.861, 22.542], [8.63, 8.359, 24.112], [3.38, 1.351, 24.12], [5.266, 2.992, 15.026], [8.531, 6.899, 20.09], [7.374, 4.866, 22.525], [2.441, 1.354, 20.4], [4.53, 10.101, 24.545], [3.558, 4.067, 15.463], [9.777, 10.109, 24.537], [8.627, 1.359, 24.108], [7.37, 1.359, 22.523], [5.149, 10.176, 16.952], [1.044, 6.62, 20.903], [10.099, 1.362, 22.724], [4.844, 1.352, 22.723], [6.484, 1.251, 18.778], [1.051, 3.133, 20.784], [4.849, 4.855, 22.732], [3.379, 8.351, 24.12], [6.117, 10.127, 20.838], [2.501, 4.726, 20.432], [8.627, 4.858, 24.112], [10.471, 3.17, 18.862], [5.961, 10.104, 23.012], [8.595, 9.834, 20.117], [3.698, 3.106, 20.686], [1.123, 1.369, 18.832], [2.124, 1.363, 22.535], [4.847, 8.352, 22.729], [3.304, 6.401, 17.08], [7.337, 6.61, 24.491], [1.156, 5.673, 15.631], [0.718, 6.609, 23.02], [5.966, 6.605, 23.017], [3.382, 4.852, 24.125], [7.555, 1.17, 20.449], [3.406, 4.058, 18.366], [3.452, 10.047, 20.56], [5.7, 2.929, 16.952], [0.874, 3.516, 16.918], [3.553, 8.468, 18.642], [9.274, 0.263, 17.348], [3.932, 5.794, 12.947], [2.713, 7.264, 14.69], [7.304, 2.623, 14.79], [9.871, 4.768, 16.114], [9.202, 4.56, 19.75], [0.601, 8.396, 18.958], [9.641, 6.188, 17.343], [6.065, 4.474, 13.558], [8.201, 4.047, 13.664], [8.973, 3.461, 17.289], [4.866, 7.886, 15.368], [6.705, 7.116, 15.445], [9.123, 0.738, 12.275], [5.74, 5.018, 19.138], [4.691, 6.764, 18.412], [7.754, 1.66, 16.822], [1.171, 5.008, 18.868], [7.911, 3.24, 11.983], [4.621, 1.199, 14.728], [4.383, 9.823, 15.256], [6.014, 6.329, 17.055], [9.769, 3.558, 14.57], [2.456, 4.644, 16.812]]}, "structure_after_r2SCAN": {"cell_angstrom": [10.5, 10.5, 30.0], "elements": "Si O O Si O O O O O O O O O O Si O O O O Si O Si O Si O O O Si O O Si O Si Si O O O O O Si O O Si Si Si Si Si O O O O O O Si Si O O O Si Si Si Si O O O O O O Si Si O O O O Hf O O Hf Hf O O Hf O O O O O Hf Hf O O Hf Hf O O Hf O O O O O Hf O O O Hf Hf Hf O O Hf O O O Hf O O O O O O O O Hf O Hf Hf Hf Hf O O O O O O O O Hf Hf Hf Hf O O O O O O O Y O Ta O O O O Ta O O Ta O O Ta Y O O O Ta O O Ta", "tags": "10011111001101001000000010101101100110010001010000011001001111001111100122122122222111111222112121112121222112121222112211221121211122121222111111111111111111111111111111", "positions_angstrom": [[5.335, 4.925, 9.975], [6.033, 1.217, 6.49], [3.886, 8.082, 8.806], [3.136, 4.757, 11.942], [1.156, 1.63, 12.056], [10.385, 7.191, 11.602], [10.176, 0.669, 9.896], [6.154, 3.557, 10.048], [4.447, 2.524, 8.216], [1.002, 2.716, 5.453], [3.26, 3.222, 12.482], [7.271, 1.389, 10.467], [8.086, 0.843, 8.175], [1.683, 7.939, 10.03], [3.244, 1.565, 8.746], [6.092, 9.52, 8.022], [1.604, 5.175, 11.991], [9.304, 9.105, 8.224], [6.905, 5.936, 6.218], [1.547, 9.244, 6.056], [5.449, 5.414, 8.468], [9.769, 4.477, 8.685], [0.288, 3.91, 7.585], [2.596, 6.413, 6.18], [6.498, 0.021, 12.504], [10.462, 9.365, 5.777], [8.164, 9.623, 10.443], [6.982, 0.121, 7.192], [6.609, 6.944, 13.402], [3.783, 4.827, 10.457], [2.14, 1.703, 6.068], [9.501, 5.045, 12.459], [5.772, 5.773, 12.726], [4.805, 9.402, 8.993], [7.857, 9.764, 6.124], [8.776, 3.366, 9.382], [4.558, 9.141, 13.327], [8.753, 5.523, 7.995], [1.642, 5.239, 5.582], [2.738, 1.866, 11.74], [5.622, 3.816, 6.317], [9.032, 7.354, 6.161], [8.516, 5.862, 6.431], [7.747, 0.268, 11.528], [4.952, 2.414, 6.666], [0.049, 0.568, 11.502], [9.152, 8.893, 6.589], [4.192, 6.049, 6.16], [2.104, 0.169, 5.516], [2.278, 7.878, 5.474], [9.487, 4.816, 5.57], [2.747, 2.089, 10.15], [2.174, 7.781, 12.742], [5.515, 5.344, 6.833], [2.284, 7.912, 8.557], [5.134, 9.459, 10.588], [2.138, 6.531, 7.734], [2.01, 1.713, 7.704], [8.942, 10.347, 9.183], [1.181, 8.151, 11.563], [10.612, 5.608, 11.468], [7.594, 2.956, 10.402], [3.814, 0.082, 8.584], [1.738, 9.137, 7.66], [10.561, 5.135, 9.924], [0.726, 9.663, 11.768], [6.038, 5.844, 11.134], [3.816, 0.716, 12.025], [4.967, 10.066, 12.086], [0.465, 4.179, 5.995], [3.65, 2.209, 5.718], [2.985, 9.336, 15.589], [7.856, 10.144, 24.338], [2.609, 3.133, 24.355], [7.707, 8.363, 20.301], [2.609, 10.138, 24.343], [5.052, 6.63, 24.404], [2.697, 8.414, 20.149], [6.481, 3.133, 22.863], [10.296, 3.137, 24.401], [7.856, 3.14, 24.331], [1.236, 10.138, 22.871], [10.298, 6.64, 24.395], [8.016, 8.482, 15.611], [8.475, 5.43, 15.045], [7.046, 3.098, 20.572], [4.02, 6.473, 19.899], [5.565, 3.026, 18.851], [7.822, 5.076, 20.252], [2.608, 6.64, 24.353], [5.052, 3.128, 24.399], [1.238, 3.139, 22.88], [10.715, 6.496, 19.029], [9.74, 1.76, 19.585], [10.621, 4.888, 22.586], [5.32, 10.112, 18.831], [2.645, 8.386, 22.391], [4.335, 1.38, 18.751], [6.444, 8.238, 18.738], [1.461, 10.162, 20.721], [7.893, 8.387, 22.386], [10.698, 10.363, 18.839], [10.619, 8.389, 22.58], [6.698, 6.669, 20.882], [2.648, 4.89, 22.398], [9.151, 8.388, 23.968], [3.9, 1.38, 23.976], [5.555, 2.918, 14.972], [8.975, 6.916, 19.874], [7.894, 4.896, 22.382], [2.914, 1.376, 20.254], [5.052, 10.13, 24.402], [3.91, 4.043, 15.404], [10.298, 10.138, 24.394], [9.148, 1.388, 23.965], [7.892, 1.389, 22.38], [5.654, 10.238, 16.835], [1.52, 6.633, 20.745], [10.62, 1.391, 22.581], [5.365, 1.381, 22.58], [6.959, 1.272, 18.663], [1.54, 3.167, 20.638], [5.37, 4.884, 22.588], [3.9, 8.38, 23.977], [6.598, 10.143, 20.698], [2.972, 4.751, 20.278], [9.148, 4.888, 23.968], [10.906, 3.171, 18.744], [6.482, 10.134, 22.869], [9.074, 9.843, 19.996], [4.176, 3.137, 20.566], [1.599, 1.384, 18.691], [2.644, 1.393, 22.392], [5.368, 8.382, 22.586], [3.655, 6.431, 16.978], [7.858, 6.639, 24.347], [1.515, 5.637, 15.503], [1.239, 6.639, 22.876], [6.487, 6.634, 22.874], [3.904, 4.881, 23.982], [8.044, 1.183, 20.317], [3.861, 4.09, 18.259], [3.929, 10.059, 20.425], [6.086, 2.9, 16.856], [1.248, 3.507, 16.795], [4.012, 8.513, 18.48], [9.696, 0.258, 17.261], [4.103, 5.717, 12.931], [3.011, 7.331, 14.58], [7.57, 2.5, 14.682], [10.239, 4.691, 15.985], [9.695, 4.582, 19.645], [1.072, 8.402, 18.81], [10.014, 6.127, 17.216], [6.272, 4.436, 13.566], [8.419, 3.963, 13.613], [9.359, 3.406, 17.193], [5.245, 7.916, 15.378], [7.064, 7.066, 15.313], [9.127, 0.683, 12.309], [6.205, 5.034, 19.023], [5.114, 6.796, 18.25], [8.128, 1.571, 16.676], [1.637, 5.027, 18.697], [7.958, 3.209, 11.947], [4.83, 1.16, 14.645], [4.688, 9.812, 15.252], [6.408, 6.264, 16.928], [10.033, 3.476, 14.476], [2.824, 4.672, 16.736]]}, "run_times": ["melt and quench of 2 cells with the learned potential PET-MAD, 64 runs (170 atoms): 2,291 to 6,774 s each on 4 vCPUs (AMD EPYC, Intel Xeon).", "r²SCAN relaxation, 128 runs (170 atoms): 118 to 1,296 s each on 16 vCPUs (AMD EPYC, Intel Xeon).", "HSE06 single point, 4 runs (170 atoms): 442 to 1,157 s each on 16 vCPUs (AMD EPYC)."]}